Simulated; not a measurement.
{"formula": "SrBiFeTiO6", "space_group": "R3", "property": "relaxed structure and formation energy", "method": {"name": "r²SCAN+U (U = 2.5 eV on Fe and 1.4 eV on Ti)", "program": "dft", "known_error": "On oxides and halides with a U in our tests, it missed measured formation enthalpies by 0.03 eV per atom and volumes by 1% on average. Its competing phases and elements may have used any of our builds. Put on one zero, their energies agreed within 0.13 meV per atom in nine of ten, but about one magnetic run in fifty ended in another state."}, "notes": ["A learned potential took the relaxation's first steps, and DFT finished it. No distortion of lower symmetry was looked for, except any that an order of spins or orbitals brings, so the crystal may be unstable against one.", "The values with spin–orbit coupling rest on a further run, with no atom moved and the spins started along c. All the others leave it out. In our tests on four compounds of Pb, formation energies lay 0.12 eV per atom below measured enthalpies on average without the coupling, and 0.03 below with it.", "The hull is built from a list of measured and predicted phases of these elements, in the same method. Most of those were relaxed by a learned potential and then loosely by DFT, which in a few left the potential's cell as it was.", "The energies of the metals with a U, and of O₂, F₂ and Cl₂, each have a shift that is fitted to measured formation enthalpies.", "A label such as O1 counts that element's sites, in the structure's order.", "Our list of phases has no other structure of this formula, so none was compared.", "The relaxed crystal is itself among the listed phases, one from the Materials Project.", "Its gap is called direct or indirect in the zone of the magnetic cell, which is twice as large as the crystal's primitive cell and folds its bands.", "In our tests on oxides, the gap in r²SCAN with a U missed measured ones by 0.5 eV on average, and was about as often too wide as too narrow.", "r²SCAN+U can choose the wrong magnetic order, or give one to a crystal that really has none."], "structure": {"cell": {"a": 5.59, "c": 13.739}, "sites": [["Sr", "3a", 0, 0, 0], ["Bi", "3a", 0, 0, 0.475], ["Fe", "3a", 0, 0, 0.7575], ["Ti", "3a", 0, 0, 0.2496], ["O", "9b", 0.0209, 0.558, 0.0221], ["O", "9b", 0.1142, 0.3377, 0.8492]], "relaxed_in": "r²SCAN+U (U = 2.5 eV on Fe and 1.4 eV on Ti)", "before_relaxation": {"source": "a calculated one from the Materials Project", "space_group": "R3", "cell": {"a": 5.634, "c": 13.901}, "sites": [["Sr", "3a", 0, 0, 0], ["Bi", "3a", 0, 0, 0.4746], ["Fe", "3a", 0, 0, 0.758], ["Ti", "3a", 0, 0, 0.2493], ["O", "9b", 0.0194, 0.5583, 0.022], ["O", "9b", 0.1123, 0.3377, 0.8497]]}}, "values": {"formation_energy_eV_per_atom": -2.477, "energy_above_hull_meV_per_atom": 21, "band_gap_eV": 2.71, "gap_is_direct": false, "least_direct_gap_eV": 2.76, "density_g_per_cm3": 6.65, "volume_Å3_per_atom": 12.4, "magnetic_order": "antiferromagnetic", "kind_of_order_is_decided_in_this_method": true, "net_moment_μB_per_formula_unit": 0.0, "formation_energy_with_spin_orbit_eV_per_atom": -2.431, "band_gap_with_spin_orbit_eV": 2.63, "dimensions_of_bonding": 3, "is_polar": true, "nearest_neighbours_Å": {"Ti–O": 1.87, "Fe–O": 1.98, "Bi–O": 2.25, "Sr–O": 2.55}, "neighbours": {"Sr": "12 O (6 at 2.55 to 2.66 and 6 at 2.99 to 3.08 Å) [distorted SrO₁₂ cuboctahedron]", "Bi": "6 O (3 at 2.25 and 3 at 2.55 Å)", "Fe": "6 O (3 at 1.98 and 3 at 2.09 Å) [FeO₆ octahedron, angles 85 to 99°]", "Ti": "6 O (3 at 1.87 and 3 at 2.11 Å) [TiO₆ octahedron, uneven bonds, angles 78 to 98°]", "O1": "1 Fe at 1.98 Å, 1 Ti at 2.11 Å, 1 Bi at 2.25 Å and 2 Sr at 2.55 and 3.08 Å", "O2": "1 Ti at 1.87 Å, 1 Fe at 2.09 Å (Ti–O–Fe 161°), 1 Bi at 2.55 Å and 2 Sr at 2.66 and 2.99 Å"}, "shortest_distances_of_other_pairs_Å": {"Bi–Ti": 3.1, "Bi–Fe": 3.3, "Sr–Fe": 3.33, "Sr–Ti": 3.43, "Sr–Bi": 3.77, "Fe–Ti": 3.9}, "lowest_mixture_of_other_formulas": [{"formula": "SrTiO3", "space_group": "I4/mcm", "share_of_atoms": 0.5, "formation_energy_eV_per_atom": -3.459, "structure_is_from": "the Materials Project"}, {"formula": "Bi2O3", "space_group": "P2_1/c", "share_of_atoms": 0.25, "formation_energy_eV_per_atom": -1.373, "structure_is_from": "the Materials Project"}, {"formula": "Fe2O3", "space_group": "R-3c", "share_of_atoms": 0.25, "formation_energy_eV_per_atom": -1.703, "structure_is_from": "the Materials Project"}], "energy_above_that_mixture_meV_per_atom": 21}, "notes_on_the_results": {"notes": ["Through its 12 O, Sr shares faces with 3 Bi, 4 Fe and 4 Ti, and corners with 12 Sr and 3 Bi. Through its 6 O, Bi shares faces with 3 Sr and 1 Ti, edges with 3 Fe, and corners with 3 Sr and 3 Ti. Through its 6 O, Fe shares faces with 4 Sr, edges with 3 Bi, and corners with 6 Ti. Through its 6 O, Ti shares faces with 4 Sr and 1 Bi, and corners with 3 Bi and 6 Fe.", "The formation energy is relative to fcc Sr (ferromagnetic in r²SCAN, unlike the real metal; the moments lower that metal by about 8 meV per Sr atom), rhombohedral Bi, Fe's fitted energy, Ti's fitted energy and O₂'s fitted energy.", "Occupations of the d shells' natural orbitals, out of 1 for each spin, with U = 2.5 eV on Fe and 1.4 eV on Ti: Fe, majority 1.00 × 3, 0.99 × 2 and minority 0.25 × 2, 0.10 × 2, 0.09; Ti, 0.29 × 2, 0.19, 0.18 × 2 in both spins."]}, "run_times": {"relaxation_and_ground_state": ["r²SCAN+U single point, 5 runs (spin-polarised): from 7 s (10 atoms, 4×4×4 k-mesh, light settings) to 45 s (10 atoms, 400 k-points) on 4 vCPUs, summing to 94 s.", "r²SCAN+U single point, 4 runs (spin-polarised): from 9 s (20 atoms, 32 k-points, light settings) to 49 s (20 atoms, 200 k-points) on 16 vCPUs, summing to 97 s.", "r²SCAN+U relaxation (10 atoms, 4×4×4 k-mesh, spin-polarised, 7 steps): 33 s on 4 vCPUs (Intel Xeon).", "r²SCAN+U single point (10 atoms, 4×4×4 k-mesh, light settings): 6 s on 4 vCPUs (Intel Xeon 6975P-C).", "r²SCAN+U single point with band energies, 4 runs (20 atoms, spin-polarised): from 15 s (24 k-points, bands at 15 k-points) to 73 s (200 k-points, bands at 155 k-points) on 16 vCPUs (AMD EPYC), summing to 3.3 min.", "r²SCAN+U+SOC single point with band energies (20 atoms, 24 k-points, bands at 15 k-points): 60 s on 16 vCPUs (AMD EPYC).", "Together these used 1.7 vCPU-hours."]}}